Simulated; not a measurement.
{"formula": "Y6ZnSe5", "space_group": "C2/m", "property": "relaxed structure and formation energy", "method": {"name": "r²SCAN", "program": "dft", "known_error": "On compounds other than oxides and halides in our tests, it missed measured formation enthalpies by 0.06 eV per atom and volumes by 1.6% on average. Its competing phases and elements may have used any of our builds. Put on one zero, their energies agreed within 0.13 meV per atom in nine of ten, but about one magnetic run in fifty ended in another state."}, "notes": ["A learned potential took the relaxation's first steps, and DFT finished it. No distortion of lower symmetry was looked for, except any that an order of spins or orbitals brings, so the crystal may be unstable against one.", "The hull is built from a list of measured and predicted phases of these elements, in the same method. Most of those were relaxed by a learned potential and then loosely by DFT, which in a few left the potential's cell as it was.", "In our tests the cohesive energies of 22 transition metals missed by 0.4 eV per atom on average, and a compound carries its elements' errors in proportion.", "The states at the Fermi level are averaged over about 0.1 eV.", "A label such as Y1 counts that element's sites, in the structure's order.", "The formation energy is relative to hcp Y (ferromagnetic in r²SCAN, unlike the real metal; the moments lower that metal by about 40 meV per Y atom), hcp Zn and trigonal Se.", "Our list of phases has no other structure of this formula, so none was compared."], "values": {"formation_energy_eV_per_atom": -1.788, "energy_above_hull_meV_per_atom": 0, "cohesive_energy_eV_per_atom": 5.02, "band_gap_eV": 0.0, "states_at_fermi_level_per_eV_per_atom": 0.32, "unenhanced_sommerfeld_coefficient_mJ_per_K2_per_mol_of_atoms": 0.76, "density_g_per_cm3": 5.66, "volume_Å3_per_atom": 24.31, "magnetic_order": "none", "dimensions_of_bonding": 3, "is_polar": false, "nearest_neighbours_Å": {"Y–Zn": 2.8, "Y–Se": 2.9}, "neighbours": {"Y1": "1 Zn at 2.80 Å and 5 Se (2 at 2.90, 2 at 2.94 and 1 at 2.99 Å)", "Y2": "1 Zn at 2.80 Å and 5 Se (3 at 2.90, 1 at 2.91 and 1 at 2.95 Å)", "Zn": "6 Y at 2.80 Å [octahedron]", "Se1": "6 Y (4 at 2.90 and 2 at 2.99 Å)", "Se2": "6 Y (4 at 2.90 and 2 at 2.91 Å)", "Se3": "6 Y (2 at 2.90, 2 at 2.94 and 2 at 2.95 Å)"}, "shortest_distances_of_other_pairs_Å": {"Y–Y": 3.95}, "lowest_mixture_of_other_formulas": [{"formula": "Y5ZnSe4", "space_group": "I4/m", "share_of_atoms": 0.833, "formation_energy_eV_per_atom": -1.732, "structure_is_from": "Alexandria"}, {"formula": "YSe", "space_group": "Fm-3m", "share_of_atoms": 0.167, "formation_energy_eV_per_atom": -2.008, "structure_is_from": "the Materials Project"}], "energy_above_that_mixture_meV_per_atom": -10}, "structure": {"cell": {"a": 7.099, "b": 12.286, "c": 7.097, "beta": 109.46}, "sites": [["Y", "4i", 0.2405, 0, 0.7571], ["Y", "8j", 0.2411, 0.1609, 0.2414], ["Zn", "2a", 0, 0, 0], ["Se", "2d", 0, 0.5, 0.5], ["Se", "4g", 0, 0.3343, 0], ["Se", "4h", 0, 0.1717, 0.5]], "relaxed_in": "r²SCAN", "before_relaxation": {"source": "a calculated one from the Alexandria database", "space_group": "C2/m", "cell": {"a": 7.126, "b": 12.328, "c": 7.099, "beta": 109.5}, "sites": [["Y", "4i", 0.2424, 0, 0.7549], ["Y", "8j", 0.243, 0.1623, 0.2433], ["Zn", "2a", 0, 0, 0], ["Se", "2d", 0, 0.5, 0.5], ["Se", "4g", 0, 0.3343, 0], ["Se", "4h", 0, 0.1712, 0.5]]}}, "notes_on_the_results": {"notes": ["Through its 5 Se, each Y shares edges with 8 Y, and corners with 9 Y (Y–Se–Y 85 to 180°). That count leaves out Zn.", "The relaxed crystal is itself among the listed phases, one from Alexandria.", "No lower state came from starting with parallel spins."]}, "run_times": {"relaxation_and_ground_state": ["The learned potential PET-MAD, first guess at the structure, which DFT may not use (12 atoms): 10 s on 4 vCPUs (AMD EPYC).", "r²SCAN single point, 2 runs (12 atoms): 16 s (5×5×5 k-mesh, light settings) and 31 s (32 k-points, spin-polarised) on 4 vCPUs (AMD EPYC).", "r²SCAN single point, 3 runs (12 atoms): from 11 s (5×5×5 k-mesh, spin-polarised, light settings) to 14 s (288 k-points) on 16 vCPUs (AMD EPYC), summing to 37 s.", "r²SCAN relaxation (12 atoms, 135 k-points, 4 steps): 11 s on 16 vCPUs (AMD EPYC).", "r²SCAN single point with band energies (12 atoms, 180 k-points, bands at 230 k-points): 13 s on 16 vCPUs (AMD EPYC).", "Together these used 20 vCPU-minutes."]}}